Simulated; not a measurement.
{"formula": "CaHf2WO8", "space_group": "Cmmm", "property": "refractive index and optical absorption", "method": {"name": "r²SCAN by independent particles, moved to HSE06's gap, without excitons, local fields, phonons or spin–orbit coupling", "program": "dft", "known_error": "In our tests on 54 crystals with direct gaps over 1.2 eV, it missed the refractive index measured below the gap by 3% on average, while Abbe numbers were about a quarter too high, and absorption near the edge was often only half the measured."}, "notes": ["If p, d or f levels of W form a band edge, spin–orbit coupling mixes them, which can brighten a weak or forbidden transition, though not one that parity forbids, and can shrink the spread between polarisations.", "The onsets share the error of HSE06's gap. In our tests on 25 oxides of early transition metals to which it gave 2 to 4 eV, HSE06 missed the measured gap, mostly an edge of absorption, by 0.4 eV on average, and was usually too wide.", "Coordinates of k are in the reciprocal axes of the conventional cell.", "The remaining notes are on the crystal's structure and ground state.", "The gap in r²SCAN is typically 20 to 30% too narrow, by our tests."], "values": {"refractive_index_at_long_wavelengths": 2.13, "electronic_permittivity": 4.53, "refractive_index_at_589_nm": 2.19, "refractive_index_at_589_nm_by_polarisation": {"along a": 2.21, "along b": 2.14, "along c": 2.23}, "birefringence_at_long_wavelengths": 0.092, "birefringence_at_589_nm": 0.093, "abbe_number": 23, "onset_of_direct_absorption_at_1_per_μm_eV": 4.34, "onset_above_band_gap_eV": 0.43, "onset_of_direct_absorption_at_10_per_μm_eV": 4.7, "direct_absorption_at_589_nm_per_μm": 0, "efficiency_of_an_ideal_solar_cell_0.5_μm_thick_by_direct_absorption_percent": 0.0}, "structure": {"cell": {"a": 6.773, "b": 6.878, "c": 6.507}, "sites": [["Ca", "2a", 0, 0, 0], ["Hf", "4l", 0, 0.5, 0.2454], ["W", "2d", 0, 0, 0.5], ["O", "4i", 0, 0.3197, 0], ["O", "4j", 0, 0.2875, 0.5], ["O", "8o", 0.1965, 0, 0.2913]], "relaxed_in": "r²SCAN", "starting_structure": "a calculated one from the Alexandria database"}, "ground_state": {"method": "r²SCAN", "program": "dft", "energy_above_hull_meV_per_atom": 117, "magnetic_order": "none"}, "notes_on_the_results": {"notes": ["Every transition is moved up by 1.03 eV, which makes the least direct gap 4.13 eV, as in HSE06. The band gap in HSE06 is 3.91 eV, and without phonons nothing is absorbed between the two.", "The transition across r²SCAN's least direct gap, at a point near k = (0, 0, 0.4), is weak: its Kane energy 2|p|²/m is 0.05 eV, as a mean over polarisations (0.00 along a, 0.00 along b and 0.16 along c). The first transition at that point whose mean Kane energy is 1 eV or more lies 0.38 eV higher.", "Some polarisation reaches 1 per μm at 4.20 eV, and at 4.46 eV all of them do, a spread of 0.27 eV. By axis, it is first reached at 4.46 eV along a, 4.26 eV along b and 4.20 eV along c.", "Up to 11 eV, the mean ε₂, smoothed by 0.1 eV, has peaks of 7.2 at 5.2 eV, 3.9 at 8.4 eV and 4.3 at 9.5 eV."]}, "run_times": {"this_property": ["HSE06 single point with band energies (12 atoms, 64 k-points, bands at 4 k-points): 22 s on 16 vCPUs (AMD EPYC).", "r²SCAN single point with independent-particle optics (12 atoms, 96 k-points, 48-point k-mesh for the optics, 117 bands, k·p interpolation between the k-points): 64 s on 4 vCPUs (AMD EPYC).", "r²SCAN single point with independent-particle optics (12 atoms, 96 k-points, 1 k-point for the optics, 39 empty bands): 15 s on 4 vCPUs (AMD EPYC).", "Together these used 11 vCPU-minutes."]}}